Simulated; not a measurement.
{"step": "NiCp(NO)* → Ni(Cp)* + NO*", "abbreviations": {"Cp": "cyclopentadienyl, C5H5"}, "face": "NiAl(110)", "about": "Part of a network of reactions for the thermal atomic layer deposition of NiAl on itself. The slab was cut from the crystal at rev-vdW-DF2's lattice (a = 2.881 Å), and is 6.2 Å thick, with its lowest 50% of atoms held and Al and Ni outermost. In rev-vdW-DF2 it had the lowest surface energy of 8 endings of 5 low-index faces that aren't polar, each in its smallest cell, at chemical potentials midway between those of the film's equilibria with its two neighbouring solids. In rev-vdW-DF2's tests of this slab with Cl, CO and an adatom, a finer k-mesh than the energies' moved an energy of adsorption by up to 0.02 eV (1.2%), a wider cell (where the site was the same) by 0.01 eV (1.1%), and more held layers by 0.04 eV (2.9%), where the percentages are of those energies' mean size.", "method": "Plane-wave PAW DFT in our DFT code. rev-vdW-DF2 made the structures and vibrations, from starts that learned potentials proposed, and r²SCAN+rVV10, optB88-vdW and RPBE are single points on those structures. optB88-vdW is close kin to rev-vdW-DF2, so their agreement shows little, and RPBE has no dispersion, so it binds large fragments too weakly. A star marks what is adsorbed. Each fragment is alone in its cell on a clean face, where a film that grows is crowded and rough. Energies are electronic, with no zero-point energy unless they say so. The slab is Al32Ni32, with its lowest 32 atoms held, in a cell of 0.94 nm² by 25 Å, with a dipole correction. Its k-mesh is 2×2 shifted for structures and 3×3 for energies, which are extrapolated from a Gaussian smearing of 0.2 eV. Each energy had a search for lower electronic states. rev-vdW-DF2's also tested for a magnet, and the other methods have spin only where it found one. Wavenumbers are with the slab held still, so by the reduced mass the stretch of a bond to one of its atoms is too low, by up to about half where that atom is much the lighter. Reactants and products are each at their lowest found, and apart, from runs that aren't among those timed here. For a metal complex that any cycle doses, a whole silane, H2, O2, O3 and N2O, that is only among the forms in which it lands from the gas. Free molecules and solids were relaxed in rev-vdW-DF2 too, in cells and meshes of their own, and each method has one cutoff for them and the slab. Atoms count as bonded within 1.22 times the sum of their covalent radii plus 0.1 Å, and hollows of different stacking aren't told apart.", "search": "The learned potential PET-MAD began 18 scans and 40 guesses with the bonds half made, and refined the lowest, which it also tried at 24 other places. Another learned potential climbed from 32 copies of the lowest tops. DFT tried 3 of the lowest paths, and a lower one may exist. Moves between sites and conformers are taken to be faster than the step. One calculator jumped between all these structures, which is the likely cause of any warning on its trajectory's energy.", "known_errors": ["Against 15 barriers of small molecules on Ru, Rh, Ir and NiAl, derived from measurements (three are those of functionals that match molecular beams, one of them RPBE), the mean absolute error was 0.41 eV (46% of the mean size) in rev-vdW-DF2, 0.50 (55%) in r²SCAN+rVV10, 0.35 (39%) in optB88-vdW and 0.16 (18%) in RPBE. On average rev-vdW-DF2 put the 7 from the gas 0.56 eV (77%) too low, the 5 splittings on the surface 0.29 eV (31%) too low and the 3 recombinations 0.28 eV (22%) too high. In rev-vdW-DF2, 29 differences between them of over 0.2 eV (0.87 on average) were 58% off, and 86% had the right sign. So rev-vdW-DF2 missed our pass mark (0.2 eV and 25%, with differences under 50% off and 85% right in sign). RPBE met it. Trends between faces are barely tested. No measured case had a halogen, a precursor or a large ligand, or was on Mo or a silicide.", "In all 26 whole reactions that were checked against tabulated enthalpies (of metal halides, carbonyls and RuO₄), all four methods put the way from the gaseous precursor to the film too far uphill, by a mean 1.6 to 1.9 eV a molecule (47% to 57% of the mean size). Their spread doesn't show this error, and how it's shared among the steps is unknown.", "A random 162 steps were searched again on PET-MAD alone, about three times as hard and from another seed. In rev-vdW-DF2 its top was over 0.1 eV lower (about 14% of a typical barrier) in 24, and that much higher in 11. Only 10 of the lower ones were converged saddles that lead to the products, and those were at most 0.5 eV lower.", "As a test of the program alone, VASP made r²SCAN+rVV10 single points on the same structures for 1099 steps of smaller fragments without spin. Its barriers differed from our DFT code's by a mean 0.004 eV (0.6% of their mean size), and by at most 0.03."], "outcome": "The top is a saddle that was converged on DFT's forces, with a negative curvature along its mode. DFT relaxations from its two sides gave the structures before and after it. Those could stop at 0.05 eV/Å, so either may be a shelf and no true minimum.", "top_above_the_reactants_eV": {"rev-vdW-DF2": 0.6, "r²SCAN+rVV10": 0.63, "optB88-vdW": 0.61, "RPBE": 0.66, "range": "0.06 eV, 10% of their mean size (0.03 eV without RPBE)"}, "top_above_the_free_molecule_eV": {"rev-vdW-DF2": -1.51, "r²SCAN+rVV10": -1.87, "optB88-vdW": -1.62, "RPBE": 0.08, "range": "1.95 eV, 154% of their mean size (0.36 eV without RPBE)", "signs": "differ, but only by RPBE's"}, "reaction_energy_eV": {"rev-vdW-DF2": 0.05, "r²SCAN+rVV10": 0.05, "optB88-vdW": 0.06, "RPBE": 0.17, "range": "0.12 eV, of values near zero (0.01 eV without RPBE)", "signs": "agree"}, "rates": {"about": "By transition-state theory, at kT/h over the highest in free energy of the top and the two sides, with no tunnelling, diffusion or count of equivalent paths. Where two fragments meet, a constant is per site, and is to be multiplied by both coverages. The adsorbate's atoms vibrate harmonically on a rigid slab, with imaginary modes and those under 50 cm⁻¹ raised to that, which understates the entropy of what is loosely bound.", "°C": [200, 300, 400], "forward": {"rev-vdW-DF2_zero_point_change_to_the_top_eV": -0.05, "rev-vdW-DF2_prefactor_over_the_top_at_300_°C_per_s": "1.0e+13", "log10_rate_constant_per_s": {"rev-vdW-DF2": [7.1, 8.2, 8.9], "r²SCAN+rVV10": [6.7, 7.8, 8.6], "optB88-vdW": [6.9, 8.0, 8.8], "RPBE": [6.5, 7.6, 8.5], "range": [0.6, 0.6, 0.4], "range_without_RPBE": [0.4, 0.4, 0.3]}}, "backward": {"rev-vdW-DF2_zero_point_change_to_the_top_eV": -0.01, "rev-vdW-DF2_prefactor_over_the_top_at_300_°C_per_s": "3.5e+12", "log10_rate_constant_per_s": {"rev-vdW-DF2": [6.9, 7.9, 8.6], "r²SCAN+rVV10": [6.5, 7.5, 8.3], "optB88-vdW": [6.8, 7.8, 8.5], "RPBE": [7.5, 8.4, 9.0], "range": [1.0, 0.9, 0.7], "range_without_RPBE": [0.4, 0.4, 0.3]}}, "from_the_gas": {"about": "Of an ideal gas that is trapped at every collision, and then either leaves or takes this step, on 15 sites a nm².", "collisions_per_site_and_s_at_10_Pa": [6500.0, 5900.0, 5500.0], "log10_chance_per_collision": {"rev-vdW-DF2": [0.0, 0.0, 0.0], "r²SCAN+rVV10": [0.0, 0.0, 0.0], "optB88-vdW": [0.0, 0.0, 0.0], "RPBE": [-5.5, -5.2, -5.0], "range": [5.5, 5.2, 5.0], "range_without_RPBE": [0.0, 0.0, 0.0]}}}, "in_rev-vdW-DF2": {"apart": {"NiCp(NO)*": "Ni to 1 Al and 2 Ni; N to 2 Al and 1 Ni; O to 1 Al", "Ni(Cp)*": "Ni to 2 Al and 2 Ni", "NO*": "N to 3 Al and 2 Ni; O to 1 Al"}, "along_the_path": {"before": {"eV_against_the_top_on_the_structures_mesh": -0.58, "parting_Ni1–N12_Å": 1.86, "bonded": "Ni to 1 Al and 1 Ni; N to 1 Al and 1 Ni; O to 1 Al and 1 Ni"}, "top": {"eV_against_the_top_on_the_structures_mesh": 0.0, "parting_Ni1–N12_Å": 2.65, "bonded": "Ni to 2 Al and 2 Ni; N to 1 Al and 1 Ni; O to 1 Al and 1 Ni"}, "after": {"eV_against_the_top_on_the_structures_mesh": -0.27, "parting_Ni1–N12_Å": 3.41, "bonded": "Ni to 2 Al and 2 Ni; N to 3 Al and 2 Ni; O to 1 Al"}}, "at_the_top": {"bonds_to_the_slab_Å": {"Ni1–Ni(s)": [2.35, 2.46], "Ni1–Al(s)": [2.53, 2.67], "N12–Ni(s)": [1.84], "N12–Al(s)": [1.94], "O13–Al(s)": [1.92], "O13–Ni(s)": [2.0]}, "own_bonds_Å": {"Ni1–C2": 2.08, "Ni1–C4": 2.12, "C2–C4": 1.44, "Ni1–C6": 2.13, "C4–C6": 1.43, "Ni1–C8": 2.12, "C6–C8": 1.43, "Ni1–C10": 2.09, "C2–C10": 1.44, "C8–C10": 1.43, "N12–O13": 1.42}, "bader_charge_e": -1.87, "bader_charges_e": {"Ni1": -0.03, "C2": -0.1, "C4": -0.11, "C6": -0.09, "C8": -0.09, "C10": -0.11, "N12": -0.78, "O13": -0.86}, "work_function_eV": {"clean": 4.89, "with_it": 4.39}, "d_band_centre_of_the_bonded_atoms_when_clean_eV": -1.53, "largest_move_of_a_slab_atom_Å": 0.31, "wavenumbers_cm-1": "150i 43 46 61 95 142 155 284 287 317 337 365 386 532 557 565 779 791 794 804 806 807 870 877 987 994 1035 1037 1103 1244 1315 1319 1399 1407 3128 3130 3141 3144 3154", "structure_Å": "Ni1 0.00 0.00 1.74; C2 0.96 1.09 3.23; H3 1.65 1.91 3.05; C4 1.30 -0.29 3.39; H5 2.31 -0.71 3.36; C6 0.10 -1.02 3.61; H7 0.01 -2.10 3.72; C8 -0.99 -0.09 3.61; H9 -2.04 -0.34 3.75; C10 -0.46 1.21 3.38; H11 -1.03 2.14 3.34; N12 -1.67 -1.88 0.93; O13 -1.30 -3.21 1.28; Al(s) 1.81 -1.19 0.17; Al(s) -1.54 1.17 0.11; Ni(s) -0.53 -1.09 -0.27; Ni(s) 0.97 1.15 -0.20; Al(s) -3.29 -1.25 0.08; Al(s) 0.13 -3.61 0.06; Ni(s) -2.58 -3.84 -0.12"}}, "run_times": ["a search for a fragment's poses with the learned potential PET-MAD (77 atoms): 997 s on 16 vCPUs (AMD EPYC).", "a search for a step's saddles with the learned potential PET-MAD (77 atoms): 681 s on 16 vCPUs (AMD EPYC).", "rev-vdW-DF2 search for a saddle and its ends in our DFT code, with the learned potential PET-MAD choosing the steps (77 atoms): 607 s on 16 vCPUs (AMD EPYC).", "rev-vdW-DF2 relaxation of a slab in our DFT code (64 atoms): 23 s on 16 vCPUs (AMD EPYC).", "rev-vdW-DF2 single point on a slab in our DFT code, with a search for lower electronic states, 3 runs (64 to 77 atoms): 12 to 302 s each on 16 vCPUs (AMD EPYC).", "r²SCAN+rVV10 single point on a slab in our DFT code, with a search for lower electronic states, 2 runs (64 to 77 atoms): 68 to 125 s each on 16 vCPUs (AMD EPYC).", "optB88-vdW single point on a slab in our DFT code, with a search for lower electronic states, 2 runs (64 to 77 atoms): 25 to 40 s each on 16 vCPUs (AMD EPYC).", "RPBE single point on a slab in our DFT code, with a search for lower electronic states, 2 runs (64 to 77 atoms): 17 to 35 s each on 16 vCPUs (AMD EPYC).", "searches for saddles and their ends with a learned potential, and not DFT (77 atoms): 20 s on one shared H100.", "rev-vdW-DF2 force constants of an adsorbate by finite differences in our DFT code, 3 runs (77 atoms): 276 to 416 s each on 16 vCPUs (AMD EPYC)."]}